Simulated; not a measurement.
{"formula": "Tl2Pb2NpO6", "space_group": "C2/m", "property": "relaxed structure and formation energy", "method": {"name": "r²SCAN+U (U = 1 eV on Np)", "program": "dft", "known_error": "On 18 oxides and halides of Np and Pu in our tests, each left out of the fit of its elements' energies, it missed measured formation enthalpies by 0.04 eV per atom on average, but, partly against estimated enthalpies, it put some halides 0.05 to 0.27 too low."}, "notes": ["A learned potential took the relaxation's first steps, and DFT finished it. No distortion of lower symmetry was looked for, except any that an order of spins or orbitals brings, so the crystal may be unstable against one.", "The values with spin–orbit coupling rest on a further run, with no atom moved and the spins started along c. All the others leave it out. Without spin–orbit coupling, the formation energy of a compound of Pb or Bi is probably too low.", "The hull is built from a list of measured and predicted phases of these elements, in the same method. Most of those were relaxed by a learned potential and then loosely by DFT, which in a few left the potential's cell as it was.", "The energies of the metals with a U, and of O₂, F₂ and Cl₂, each have a shift that is fitted to measured formation enthalpies.", "A label such as O1 counts that element's sites, in the structure's order.", "The formation energy is relative to hcp Tl, fcc Pb, Np's fitted energy and O₂'s fitted energy.", "Our list of phases has no other structure of this formula, so none was compared.", "The moments on neptunium are the spins alone, without the orbital moment, which opposes the spin and is usually as large or larger. The real moments on neptunium, and their order, may be quite different, or they may vanish.", "Neptunium has no stable isotope, so this crystal is radioactive.", "The formation energy isn't corrected for spin–orbit coupling.", "In our tests on NpO₂ and PuO₂, the gap in r²SCAN+U was 0.9 to 1.4 eV too narrow (against the measured gaps in McCleskey et al., J. Appl. Phys. 113, 013515, 2013).", "With spin–orbit coupling a gap in r²SCAN+U is usually too narrow, so it needn't be nearer the real one than the gap without.", "r²SCAN+U can choose the wrong magnetic order, or give one to a crystal that really has none."], "caution": "Some of these results are doubtful; see the notes after them.", "values": {"formation_energy_eV_per_atom": -1.731, "energy_above_hull_meV_per_atom": 71, "band_gap_eV": 2.19, "gap_is_direct": true, "least_direct_gap_eV": 2.19, "density_g_per_cm3": 8.62, "volume_Å3_per_atom": 20.25, "magnetic_order": "ferromagnetic", "kind_of_order_is_decided_in_this_method": false, "net_moment_μB_per_formula_unit": 1.0, "band_gap_with_spin_orbit_eV": 1.93, "dimensions_of_bonding": 3, "is_polar": false, "nearest_neighbours_Å": {"Np–O": 1.99, "Pb–O": 2.34, "Tl–O": 2.65}, "neighbours": {"Tl": "4 O (2 at 2.65 and 2 at 2.84 Å) [TlO₄, all to one side, with angles of 64, 91, 108 and 169°; 2 more O at 3.20 Å]", "Pb": "6 O (2 at 2.34, 2 at 2.58 and 2 at 2.96 Å)", "Np": "6 O (2 at 1.99 and 4 at 2.13 Å) [NpO₆ octahedron, angles 84 to 96°]", "O1": "1 Np at 1.99 Å, 2 Tl at 2.65 Å and 2 Pb at 2.96 Å", "O2": "1 Np at 2.13 Å, 2 Pb at 2.34 and 2.58 Å and 1 Tl at 2.84 Å"}, "shortest_distances_of_other_pairs_Å": {"Pb–Np": 3.44, "Pb–Pb": 3.52, "Tl–Pb": 3.66, "Tl–Tl": 3.67, "Tl–Np": 3.78}, "lowest_mixture_of_other_formulas": [{"formula": "Tl2NpO4", "space_group": "I4/mmm", "share_of_atoms": 0.636, "formation_energy_eV_per_atom": -2.077, "structure_is_by_analogy": true}, {"formula": "PbO", "space_group": "P4/nmm", "share_of_atoms": 0.364, "formation_energy_eV_per_atom": -1.322, "structure_is_from": "the Materials Project"}], "energy_above_that_mixture_meV_per_atom": 71}, "structure": {"cell": {"a": 6.699, "b": 10.413, "c": 6.594, "beta": 104.4}, "sites": [["Tl", "4g", 0, 0.178, 0], ["Pb", "4h", 0, 0.3308, 0.5], ["Np", "2c", 0, 0, 0.5], ["O", "4i", 0.159, 0, 0.2814], ["O", "8j", 0.1864, 0.1525, 0.6596]], "relaxed_in": "r²SCAN+U (U = 1 eV on Np)", "before_relaxation": {"source": "a calculated one from the Alexandria database", "space_group": "C2/m", "cell": {"a": 6.675, "b": 10.568, "c": 6.724, "beta": 104.74}, "sites": [["Tl", "4g", 0, 0.1727, 0], ["Pb", "4h", 0, 0.331, 0.5], ["Np", "2c", 0, 0, 0.5], ["O", "4i", 0.1714, 0, 0.2904], ["O", "8j", 0.1871, 0.1492, 0.6616]]}}, "notes_on_the_results": {"notes": ["Another state ties with parallel spins, which are shown by convention.", "The lowest orders that were compared lie within 1 meV per magnetic atom of each other, so in this method the crystal would order only below about 10 K, if at all, unless other pairs of spins couple more strongly.", "Through its 4 O, Tl shares edges with 1 Tl and 2 Np, and corners with 8 Pb. Through its 6 O, Pb shares edges with 3 Pb and 3 Np, and corners with 8 Tl. Through its 6 O, Np shares edges with 4 Tl and 6 Pb.", "The magnetic order is undecided, since the lowest states are too close to rank with confidence.", "The gap depends on the order: in r²SCAN+U and on the same k-points, another state, with opposed spins and no net moment, has a gap that is 0.13 eV wider.", "Occupations of the f shells' natural orbitals, out of 1 for each spin, with U = 1 eV on Np: Np, majority 0.99, 0.44, 0.34 × 2, 0.15, 0.13, 0.12 and minority 0.33, 0.24, 0.23, 0.13, 0.12, 0.11, 0.00. These 5f orbitals are found without spin–orbit coupling, which would mix them, so the real states are combinations of them.", "The electrons with a U may settle in several states, and this is the lowest that a search found in this cell.", "The band gap is direct, at Γ. Both edges of the gap belong to the majority spin."]}, "run_times": {"relaxation_and_ground_state": ["The learned potential PET-OMat, first guess at the structure, which DFT may not use (11 atoms): 7 s on 4 vCPUs (AMD EPYC).", "r²SCAN+U single point, 10 runs: from 11 s (11 atoms, 45 k-points, spin-polarised, light settings) to 48 s (22 atoms, 24 k-points, spin-polarised, light settings) on 4 vCPUs, summing to 4.3 min.", "r²SCAN+U single point, 8 runs (spin-polarised): from 14 s (22 atoms, 30 k-points, light settings) to 59 s (22 atoms, 96 k-points) on 16 vCPUs (Intel Xeon), summing to 4.4 min.", "r²SCAN+U search for the lowest filling of the orbitals, 2 runs (11 atoms, 18 k-points, spin-polarised, light settings): 16 to 97 s each on 4 vCPUs (Intel Xeon).", "r²SCAN+U relaxation (11 atoms, 45 k-points, spin-polarised, 9 steps): 57 s on 16 vCPUs (Intel Xeon).", "r²SCAN+U single point with band energies, 2 runs (11 atoms, 192 k-points, spin-polarised): 31 s (bands at 5 k-points) and 34 s (bands at 100 k-points) on 16 vCPUs (Intel Xeon).", "r²SCAN+U single point with band energies (11 atoms, 24 k-points, bands at 11 k-points, spin-polarised): 35 s on 4 vCPUs (Intel Xeon).", "r²SCAN+U+SOC single point with band energies, 2 runs (11 atoms, 24 k-points): 48 s (bands at 11 k-points) and 2.3 min (with a search for the band edges over many further k-points) on 16 vCPUs (Intel Xeon).", "Together these used 3.0 vCPU-hours."]}}